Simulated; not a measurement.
{"formula": "CaTi4S8", "space_group": "R-3m", "property": "orbital make-up of the electronic states", "method": {"name": "r²SCAN, with Löwdin's projections of the states", "program": "our DFT code", "known_error": "In our tests on 61 crystals, our DFT code and VASP agreed within 0.05 eV on a centre and 1 point on a share nine times in ten, but another choice of orbitals often changes a share by 10 to 60% of itself, and typically moves a centre by 0.1 eV, or by 0.3 for an early metal's d and 0.7 for a metal's p."}, "notes": ["Our DFT code projects the states on free atoms' orbitals, made orthogonal by Löwdin's method, and our own script averages over energy, so counts and shares are approximate.", "A shell's centre is the mean energy of the middle 80% of its filled states, over all its element's atoms, and its marks are the means around their 10% and 90% points. Its count includes its share of the bonds, so a formally empty shell has one too.", "Energies are from the Fermi level, and states are counted down to −17 eV. A shell may have gaps between its marks, so its centre is a mean and needn't be a level. Weight in a distant band can pull a mark far out, and the centre too.", "Densities of states are of both spins, and are converged to about 5%, except beside narrow peaks and in dips. Those at the Fermi level are averaged over about 0.1 eV, so beside a steep edge they take in its tail.", "The rest of the states lies in shells that aren't named, such as most elements' outer s, or in no orbital, as between the atoms. Most metals' empty p shells aren't projected on, so their neighbours' counts and shares take in part of that weight.", "The empty d shell of Ca is projected on for the shares, and not for the counts.", "The d shell of Ca is wide enough to take in part of the neighbours' states, so its weight at the Fermi level can be too high.", "The remaining notes are on the crystal's structure and ground state.", "Without a U, r²SCAN can turn an insulating sulfide or selenide with moments into a metal, as r²SCAN did GaV₄S₈ in our tests, though most such metals had no gap in HSE06 either."], "caution": "The crystal's structure or ground state is in some doubt; see the notes after the results.", "structure": {"cell": {"a": 7.248, "c": 17.287}, "sites": [["Ca", "3a", 0, 0, 0], ["Ti", "3b", 0, 0, 0.5], ["Ti", "9e", 0.5, 0, 0], ["S", "6c", 0, 0, 0.2573], ["S", "18h", 0.1548, 0.8452, 0.5833]], "relaxed_in": "r²SCAN", "starting_structure": "a calculated one from the Alexandria database"}, "values": {"filled_shells": {"Ti 3d": {"electrons_per_atom": 2.6, "centre_eV": -3.48, "lower_mark_eV": null, "upper_mark_eV": -0.5}, "S 3p": {"electrons_per_atom": 4.7, "centre_eV": -3.68, "lower_mark_eV": -5.2, "upper_mark_eV": -2.0}}, "states_at_the_fermi_level_per_eV_per_atom": 0.36, "mean_states_per_eV_per_atom_in_ranges_from_the_fermi_level": {"−1.5 to 0 eV": 0.16, "−0.3 to 0 eV": 0.29, "0 to 0.3 eV": 0.55, "0 to 1.5 eV": 1.06}, "shares_at_the_fermi_level_percent": {"Ti 3d": 81, "S 3p": 12, "Ca 3d": 2, "the rest": 4}, "states_at_the_fermi_level_per_eV_per_atom_of_its_element": {"Ca 3d": 0.11, "Ti 3d": 0.95, "S 3p": 0.072}}, "ground_state": {"method": "r²SCAN", "program": "our DFT code", "energy_above_hull_meV_per_atom": 56, "magnetic_order": "ferromagnetic", "kind_of_order_is_decided_in_this_method": false}, "notes_on_the_results": {"notes": ["Part of Ti 3d lies far down, among the s bands, which pull its lower mark down to −8.0 eV, so that isn't given as a value.", "Within 1.5 eV of the Fermi level the density of states, per eV and atom and averaged over about 0.1 eV, is highest (1.70) at +0.75 eV. It stays above half of that from +0.53 to +1.28 eV. Within 1.5 eV of the Fermi level it is lowest (0.013) at −0.90 eV.", "The remaining notes are on the crystal's structure and ground state.", "The crystal lies 56 meV per atom above another structure of this formula, one from the Materials Project in space group R-3m too but with its atoms arranged differently.", "The magnetic order is undecided, since the lowest states are too close to rank with confidence. DFT often gives a metal weak moments that the real one lacks, so this one's may not be real."]}, "run_times": {"this_property": ["Our DFT code, r²SCAN single point with density of states, 2 runs (13 atoms, 6×6×6 k-mesh, 11×11×11 k-mesh for the density of states, spin-polarised): 69 to 78 s each on 16 vCPUs (Intel Xeon).", "Of these, the runs added for the analysis of the shells (methods run: r²SCAN) used 18 vCPU-minutes.", "Of these, the runs added for the analysis of the Fermi level (methods run: r²SCAN) used 21 vCPU-minutes.", "A calculation may also rest on runs that weren't added for it."]}}